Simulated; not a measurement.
{"formula": "Y2IrAu", "space_group": "P4/mmm", "property": "optical response and colour of a metal", "method": {"name": "r²SCAN", "program": "dft", "known_error": "In our tests on 21 metals, its reflectance near 633 nm missed the measured one by 4 percentage points in the median, but by 19 to 28 in copper, TiN and AuAl₂, and in an earlier test by 38 in VN."}, "notes": ["The spectrum is that of independent particles, without local fields or spin–orbit coupling. The free electrons' damping isn't calculated, but taken as 0.1 eV. The transitions between bands are smeared by 0.1 eV, and their lifetimes, which would smooth peaks and dips, are left out.", "A reflectance is a flat surface's at normal incidence, and the colour is that of its mirror reflection in daylight. They and ε are means over polarisations. The film is free-standing and has that mean ε, and the sunlight is AM1.5G. The sphere is far smaller than the wavelength, and a value for a range is a mean over photon energy. The dip is the lowest clear local minimum from 390 to 750 nm, and its place is only rough.", "r²SCAN puts the filled d bands of Au too high, so any transitions from them begin too low, in a true metal by some tenths of an eV.", "The lowest plasmon is taken as the first energy at which ε₁ rises through zero with an ε₂ under 2, or under 5 if that zero is sharp. The strongest peak of energy loss can lie far higher. Over 8 eV ε₁ often grazes zero, so the plasmon can be many eV wide, and another zero could have counted. Its energy hasn't been tested against measurement."], "caution": "The crystal's structure or ground state is in some doubt; see the notes after the results.", "values": {"unscreened_plasma_energy_of_free_electrons_eV": 6.17, "least_unscreened_plasma_energy_over_polarisations_eV": 6.07, "polarisation_of_plasmon_and_onset": "none, as they are those of the mean ε", "lowest_plasmon_eV": 12.13, "interband_onset_eV": null, "reflectance_percent": {"450 nm": 34, "550 nm": 38, "633 nm": 48, "650 nm": 52}, "permittivity_at_633_nm": {"ε1": -3.3, "ε2": 7.5}, "dip_in_reflectance": {"wavelength_nm": 430, "reflectance_percent": 33}, "interband_ε2": {"0.5 eV": 32, "0.75 eV": 23, "1 eV": 20, "1.25 eV": 7.0, "1.5 eV": 6.7, "2 eV": 6.9, "3 eV": 8.5, "5 eV": 9.4}, "plasmonic_quality_−ε1/ε2_at_633_nm": 0.44, "colour_CIELAB": {"L*": 69, "a*": 2, "b*": 6, "C*": 7}, "sunlight_absorbed_by_an_opaque_piece_percent": 38, "daylight_through_a_10_nm_film_percent": 48, "width_of_hyperbolic_range_eV": 0.0, "absorption_of_a_small_sphere_in_water_um2_per_um3": {"400 to 700 nm": 25, "700 to 1350 nm": 7.3}, "mean_interband_ε2_from_800_to_2500_nm": 16}, "structure": {"cell": {"a": 3.472, "c": 7.135}, "sites": [["Y", "2g", 0, 0, 0.2347], ["Ir", "1c", 0.5, 0.5, 0], ["Au", "1d", 0.5, 0.5, 0.5]], "relaxed_in": "r²SCAN", "starting_structure": "a calculated one from the Alexandria database"}, "ground_state": {"method": "r²SCAN", "program": "dft", "energy_above_hull_meV_per_atom": 13, "magnetic_order": "none"}, "notes_on_the_results": {"notes": ["The free electrons' plasma energy is 6.17 eV (6.2 across c and 6.1 along c). The mean ε₁ first rises through zero at 2.20 eV, but with an ε₂ of 7.7 that is too damped to count as a plasmon. The lowest zero that is sharp, or has little loss, is the plasmon at 12.13 eV.", "Up to 8 eV, the mean ε₂ of the transitions between bands has a local peak of 11 at 4.4 eV. It is already over 1 at 0.3 eV, the lowest energy that is looked at, so no onset is given. A clear window, in which it stays under 1 just above the plasmon, is looked for only where the plasmon lies under 5 eV.", "At 633 nm, by axis, ε is −2.1 + 5.2i across c and −5.7 + 12i along c. Depending on the polarisation, it reflects 43% across c and 57% along c, a contrast of 14 points.", "Between 0.5 and 5 eV, a small sphere of it in water absorbs with its most prominent peak at 1.92 eV, where its cross-section for each volume is 31 μm² per μm³ and ε is −2.9 + 5.2i for the polarisation that absorbs most. By 5 eV that cross-section has risen further, to 51. The sphere's plasmon needs ε₁ near −3.5 and a small ε₂.", "From 2.08 eV to 2.66 eV, ε₁ is negative for one polarisation and positive for another, and that is the widest of several such stretches. But to count as hyperbolic it has to be larger in size than ε₂ in both, and no such range is 0.05 eV wide. Within that stretch it comes nearest at 2.32 eV, where ε is 2.7 + 7.7i across c and −3.7 + 9.5i along c.", "The remaining notes are on the crystal's structure and ground state.", "Learned potentials relaxed some other structures of this formula and put them higher, and DFT didn't calculate them, so one may still be lower."]}, "run_times": {"this_property": ["r²SCAN single point with independent-particle optics (4 atoms, 648 k-points, 324-point k-mesh for the optics, 73 bands, k·p interpolation between the k-points): 47 s on 4 vCPUs (Intel Xeon)."]}}